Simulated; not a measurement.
{"material": "TiTe2", "space_group": "P-3m1 (164)", "method": "Plane-wave PAW DFT in our DFT code, on a perfect, fully ordered crystal, which may really be disordered, or stable only at another pressure or temperature. The main method, r²SCAN, relaxed it at 0 K within its space group, and searched its primitive cell for a lower electronic or magnetic state. Its Fermi surface is in r²SCAN, PBEsol, LAK (the meta-GGA of Lebeda, Aschebrock and Kümmel), HSE06 and r²SCAN with spin–orbit coupling, all from that structure and any moments, with no further search. Spin–orbit coupling is left out unless it's named. The interpolated bands were cut into sheets at a row of energies, for a thermal mean at 295 K, and Chambers's formula was summed over the electrons' semiclassical orbits on them, without magnetic breakdown. Except in any section on phonons, the scattering isn't calculated. Every state is assumed to have either the same mean free path λ or the same relaxation time, whose size then cancels from the weak-field Hall coefficient.", "definitions": "The Hall tensor R is that of E = (R B) × J, and is negative for electrons. Its mean is a third of its trace. The Hall density is 1/|eR|, from that mean, and counts the carriers only for a single round pocket. ρλ is the resistivity times an equal path, and its mean is that of the mean conductivity. The Hall mobility is the size of the mean R over the mean resistivity, so in an anisotropic metal it mixes directions. It's left out where the anisotropy is extreme, or puts it above the mobility for every choice of axes. The ballistic conductance is per area of the named plane. x lies along a, y in the plane of a and b, and z at right angles to both.", "tests": "Our tests, as shares of a Hall tensor's largest component (or of 0.5e-10 m³/C, if that is more), for assumed scattering: in the main method, finer meshes and sheets moved about 4,000 metals' tensors at 0 K by a median 0.3%, about one in 100 by over 10%, and the worst by 56%. Our own sum over the triangles stands in for the orbits where the usual sheets failed, where ρλ differs over tenfold between directions, or where the tensors at 0 and 295 K lie very far apart. In PBEsol, VASP with BoltzTraP2 repeated 131 cells of up to 8 atoms within a median 2.5% for equal paths and 5% for equal times, though a tenth were over about 20% off, and the worst 73%. The finer settings moved the mean transverse magnetoresistance at 100 T nm by a median 0.3% of itself and up to 20%, where it's over 0.001%. HSE06's k-mesh is twice as coarse as the others', and neither it nor the phonons' meshes were tested.", "lab_check": "Our Hall coefficients missed their lab check, which was fixed beforehand for equal paths. In 15 nonmagnetic compounds at room temperature, two of them silicides and none an aluminide, the main method's differed from the measured ones by a median 59%, with one sign wrong, and 5 of 14 elements' signs were wrong too. For equal times the compounds' differed by 57%, with no sign wrong. With the phonons' own scattering they differed by 39%, with no sign wrong, in the 14 that gave a value. Most of the measurements are of films or were read off figures, and three doubtful ones were left out. Other studies of three of our worst misses, which we looked for only afterwards, differ from those used by up to tenfold and lie nearer to ours, so these figures may overstate our errors up to twofold.", "series": ["Crystals in P-3m1 with 2 Te and 1 X in the primitive cell: Hall coefficients"], "doubts": ["Dispersion may matter to its structure, and was left out, so any weakly bound layers or chains may lie too far apart.", "Some of these results are doubtful; see the notes after them."], "with_the_phonons'_scattering": {"method": "The linearised Boltzmann equation was solved at 295 K, at each functional's own 0 K lattice and without spin–orbit coupling, with harmonic phonons and their couplings from density-functional perturbation theory. It leaves out thermal expansion, anharmonicity, defects and all other scattering. The mean free path is ρλ over the resistivity, averaged over three axes.", "by_method": {"r²SCAN": {"Hall_coefficient_1e-10_m3_C": {"field along a": -29.9, "field along c": 8.01, "mean": -17.2}, "resistivity_uohm_cm": {"along a": 74.9, "along c": 498.0, "mean": 105.0}, "mean_free_path_nm": 3.81, "Hall_mobility_cm2_V_s": 16.0, "cell_lengths_A": [3.801, 3.801, 6.904]}, "PBEsol": {"Hall_coefficient_1e-10_m3_C": {"field along a": 4.3, "field along c": 2.57, "mean": 3.72}, "resistivity_uohm_cm": {"along a": 35.2, "along c": 68.1, "mean": 42.0}, "mean_free_path_nm": 5.28, "Hall_mobility_cm2_V_s": 8.9, "cell_lengths_A": [3.699, 3.699, 6.436]}}, "no_result": {"RPBE": "Its harmonic phonons have imaginary modes, of up to 1.5i meV, beside which the scattering has no converged value."}, "the_resistivity's_lab_check": "This method missed its lab check. At room temperature the main method differed from the measured phonon-limited resistivities of 10 compounds by a factor of 1.6 on average (7 too low). Studies of one compound can differ by 70%. It differed from 16 less certain values, most of which include defects' resistance, by a factor of 1.9 on average (15 too low).", "notes_on_the_results": {"doubts": ["With the phonons' scattering, the methods disagree on the mean Hall coefficient's sign."]}}, "Hall_coefficient_at_295_K_for_assumed_scattering_1e-10_m3_C": {"r²SCAN": {"equal_mean_free_paths": {"field along a": -39.5, "field along c": 1.33, "mean": -25.9}, "equal_relaxation_times": {"field along a": -22.7, "field along c": 22.4, "mean": -7.69}}, "PBEsol": {"equal_mean_free_paths": {"field along a": -4.42, "field along c": -0.603, "mean": -3.15}, "equal_relaxation_times": {"field along a": -0.204, "field along c": 11.7, "mean": 3.77}}, "LAK": {"equal_mean_free_paths": {"field along a": -41.8, "field along c": 1.23, "mean": -27.4}, "equal_relaxation_times": {"field along a": -22.4, "field along c": 22.2, "mean": -7.51}}, "HSE06": {"equal_mean_free_paths": {"field along a": -64.4, "field along c": 4.73, "mean": -41.3}, "equal_relaxation_times": {"field along a": -29.2, "field along c": 41.0, "mean": -5.82}}, "r²SCAN with spin–orbit coupling": {"equal_mean_free_paths": {"field along a": -22.9, "field along c": -0.065, "mean": -15.3}, "equal_relaxation_times": {"field along a": -14.5, "field along c": 15.9, "mean": -4.41}}}, "its_mean_for_equal_paths": {"sign": "All 5 methods with a value have it negative, though they share that assumption.", "range_across_methods_1e-10_m3_C": 38.1, "as_percent_of_their_mean_size": 170.0, "equal_times_give_the_opposite_sign_in": ["PBEsol"]}, "by_band_in_r²SCAN_for_equal_paths": {"about": "The bands near the Fermi level, upwards in energy, but for those with next to no part. Two that a screw axis sticks together on a face of the zone count as one.", "bands": [{"percent_of_the_conductivity": 0.0, "part_of_the_mean_Hall_coefficient_1e-10_m3_C": 0.1}, {"percent_of_the_conductivity": 17.6, "part_of_the_mean_Hall_coefficient_1e-10_m3_C": 2.38}, {"percent_of_the_conductivity": 24.2, "part_of_the_mean_Hall_coefficient_1e-10_m3_C": 2.67}, {"percent_of_the_conductivity": 58.2, "part_of_the_mean_Hall_coefficient_1e-10_m3_C": -31.0}]}, "magnetoresistance": {"about": "The rise of the resistivity in a field, in % and to no finer than 0.001, for equal paths. It depends only on the field times the path. A mean is over fields and currents along x, y and z. These values have no lab check.", "transverse_mean": {"r²SCAN": {"100 T nm": 1.4, "1000 T nm": 50.0}, "PBEsol": {"100 T nm": 2.3, "1000 T nm": 69.0}, "LAK": {"100 T nm": 1.2, "1000 T nm": 48.0}, "HSE06": {"100 T nm": 1.4, "1000 T nm": 60.0}, "r²SCAN with spin–orbit coupling": {"100 T nm": 1.6, "1000 T nm": 57.0}}, "longitudinal_mean": {"r²SCAN": {"100 T nm": 0.53, "1000 T nm": 13.0}, "PBEsol": {"100 T nm": 0.65, "1000 T nm": 11.0}, "LAK": {"100 T nm": 0.49, "1000 T nm": 13.0}, "HSE06": {"100 T nm": 0.54, "1000 T nm": 13.0}, "r²SCAN with spin–orbit coupling": {"100 T nm": 0.4, "1000 T nm": 10.0}}, "in_r²SCAN_at_100_T_nm": {"field along x": {"current along x": 0.28, "current along y": 0.55, "current along z": 1.8}, "field along y": {"current along x": 0.53, "current along y": 0.31, "current along z": 1.8}, "field along z": {"current along x": 1.9, "current along y": 1.9, "current along z": 1.0}}}, "Fermi_surface": {"r²SCAN": {"rho_lambda_1e-16_ohm_m2": {"along a": 27.8, "along c": 198.0, "mean": 39.0}, "mean_speed_1e5_m_s": 4.45, "ballistic_conductance_1e15_S_m2": {"(0001)": 0.071, "(10-10)": 0.234, "(11-20)": 0.238, "(10-11)": 0.216}}, "PBEsol": {"rho_lambda_1e-16_ohm_m2": {"along a": 21.4, "along c": 66.7, "mean": 27.7}, "mean_speed_1e5_m_s": 4.29, "ballistic_conductance_1e15_S_m2": {"(0001)": 0.143, "(10-10)": 0.309, "(11-20)": 0.316, "(10-11)": 0.296}}, "LAK": {"rho_lambda_1e-16_ohm_m2": {"along a": 27.6, "along c": 209.0, "mean": 38.9}, "mean_speed_1e5_m_s": 4.63, "ballistic_conductance_1e15_S_m2": {"(0001)": 0.0691, "(10-10)": 0.235, "(11-20)": 0.24, "(10-11)": 0.217}}, "HSE06": {"rho_lambda_1e-16_ohm_m2": {"along a": 35.7, "along c": 281.0, "mean": 50.3}, "mean_speed_1e5_m_s": 5.34, "ballistic_conductance_1e15_S_m2": {"(0001)": 0.0506, "(10-10)": 0.182, "(11-20)": 0.185, "(10-11)": 0.168}}, "r²SCAN with spin–orbit coupling": {"rho_lambda_1e-16_ohm_m2": {"along a": 26.3, "along c": 139.0, "mean": 36.0}, "mean_speed_1e5_m_s": 4.06, "ballistic_conductance_1e15_S_m2": {"(0001)": 0.0963, "(10-10)": 0.249, "(11-20)": 0.256, "(10-11)": 0.231}}}, "at_0_K": {"Hall_coefficient_1e-10_m3_C": {"r²SCAN": {"equal_mean_free_paths": {"field along a": -45.3, "field along c": 1.65, "mean": -29.7}, "equal_relaxation_times": {"field along a": -23.6, "field along c": 22.8, "mean": -8.14}}, "HSE06": {"equal_mean_free_paths": {"field along a": -65.4, "field along c": 5.1, "mean": -41.9}, "equal_relaxation_times": {"field along a": -30.5, "field along c": 41.7, "mean": -6.44}}}, "largest_change_of_a_component_with_finer_meshes_and_sheets_in_r²SCAN": {"equal_mean_free_paths": {"1e-10_m3_C": 0.2, "percent_of_the_largest_component": 0.4}, "equal_relaxation_times": {"1e-10_m3_C": 0.053, "percent_of_the_largest_component": 0.2}}}, "copper_calculated_likewise": {"Hall_coefficient_at_295_K_1e-10_m3_C": {"with_the_phonons'_scattering": {"r²SCAN": -0.399, "PBEsol": -0.389, "RPBE": -0.477}, "equal_mean_free_paths": {"r²SCAN": -0.357, "PBEsol": -0.358, "LAK": -0.35, "HSE06": -0.375}, "equal_relaxation_times": {"r²SCAN": -0.452, "PBEsol": -0.453, "LAK": -0.444, "HSE06": -0.472}}, "transverse_magnetoresistance_at_100_T_nm_percent": {"r²SCAN": 0.027, "PBEsol": 0.027, "LAK": 0.027, "HSE06": 0.028}}, "structure_in_r²SCAN": {"conventional_cell": {"lengths_A": [3.8015, 3.8015, 6.9042], "angles_deg": [90.0, 90.0, 120.0]}, "primitive_vectors_A": [[3.8015, 0.0, 0.0], [-1.9007, 3.2922, 0.0], [0.0, 0.0, 6.9042]], "fractional_sites": [["Ti", 0.0, 0.0, 0.0], ["Te", 0.3333, 0.6667, 0.246], ["Te", 0.6667, 0.3333, 0.754]]}, "notes_on_the_results": {"doubts": ["Its lattice has imaginary harmonic phonons at 295 K in RPBE, of up to 1.5i meV. Whether the real crystal keeps this structure wasn't calculated. In RPBE the program warned that its phonons hadn't converged with their meshes.", "The mean Hall coefficient's sign depends on the scattering: r²SCAN's for equal paths is the opposite of that for the phonons' own scattering in PBEsol, and so may be wrong.", "In r²SCAN its ρλ differs 7.1-fold between directions, so a polycrystal's Hall coefficient can lie far from this mean."]}, "run_times": ["r²SCAN relaxation of the crystal, with a search for lower electronic states, in our DFT code (3 atoms): 117 s on 32 vCPUs (AMD EPYC 9755).", "r²SCAN Fermi sheets at 295 K, with their orbits in a magnetic field, in our DFT code (3 atoms): 41 s on 16 vCPUs (Intel Xeon).", "r²SCAN Fermi sheets at 0 K, with their orbits in a magnetic field, in our DFT code, 2 runs (3 atoms): 8 to 44 s each on 16 vCPUs (AMD EPYC, Intel Xeon).", "PBEsol Fermi sheets at 295 K, with their orbits in a magnetic field, in our DFT code (3 atoms): 93 s on 16 vCPUs (Intel Xeon).", "LAK Fermi sheets at 295 K, with their orbits in a magnetic field, in our DFT code (3 atoms): 64 s on 16 vCPUs (Intel Xeon).", "HSE06 Fermi sheets at 295 K, with their orbits in a magnetic field, in our DFT code (3 atoms): 22 s on 16 vCPUs (AMD EPYC).", "HSE06 Fermi sheets at 0 K, with their orbits in a magnetic field, in our DFT code (3 atoms): 36 s on 16 vCPUs (Intel Xeon).", "r²SCAN with spin–orbit coupling Fermi sheets at 295 K, with their orbits in a magnetic field, in our DFT code (3 atoms): 72 s on 16 vCPUs (Intel Xeon).", "r²SCAN phonons and their Hall coefficient, in our DFT code (3 atoms): 1,228 s on 32 vCPUs (Intel Xeon).", "PBEsol relaxation of the crystal, with a search for lower electronic states, in our DFT code (3 atoms): 27 s on 32 vCPUs (AMD EPYC).", "PBEsol phonons and their Hall coefficient, in our DFT code (3 atoms): 643 s on 32 vCPUs (AMD EPYC).", "RPBE relaxation of the crystal, with a search for lower electronic states, in our DFT code (3 atoms): 55 s on 32 vCPUs (AMD EPYC).", "RPBE phonons and their Hall coefficient, in our DFT code (3 atoms): 229 s on 32 vCPUs (AMD EPYC)."]}